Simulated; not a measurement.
{"formula": "SrGa2O4", "space_group": "P2_1/c", "property": "the electronic and static permittivities, Born charges and optical vibrations at Γ", "method": {"name": "the dielectric response, starting from the crystal as relaxed in r²SCAN+rVV10", "program": "our DFT code", "run_in": "r²SCAN+rVV10", "as_run": ["Our DFT code calculated the response to a field by perturbation theory in r²SCAN, and the vibrations at Γ from displacements in r²SCAN+rVV10, for the relaxed crystal."], "by_quantity": ["birefringence: r²SCAN, of the electrons alone, at long wavelengths; in size", "electronic permittivity: r²SCAN", "refractive index: r²SCAN, of the electrons alone, at long wavelengths"], "in_general": "Perturbation theory gives the electronic permittivity and, except in most magnets, the Born charges. Where it can't take the ground state's functional, another stands in. Harmonic vibrations give the ions' part. Against measurements, r²SCAN's electronic permittivity was typically 5% off (HSE06's 2%), at worst 31% high or 66% low, and the top frequency 3%. Across 120 crystals, r²SCAN's static permittivity was typically 4% off below 20, and 21% above. Our DFT code gives the electrons' response and force constants. A repeat uses VASP. Our own scripts take slopes where runs give only forces or Berry phases, impose symmetry and sum rules, find the modes, and apply Gonze and Lee's formulas."}, "notes": ["Our DFT code calculated the response to a field by perturbation theory in r²SCAN, and the vibrations at Γ from displacements in r²SCAN+rVV10, for the relaxed crystal."], "values": {"electronic_permittivity": "3.19 (in r²SCAN)", "static_permittivity": 9.6, "refractive_index": "1.785 (in r²SCAN)", "birefringence": "0.039 (in r²SCAN)", "lowest_optical_vibration_at_Γ_in_cm⁻¹": 53, "highest_vibration_at_Γ_without_the_longitudinal_shift_in_cm⁻¹": 773, "highest_vibration_at_Γ_with_the_longitudinal_shift_in_cm⁻¹": 785}, "structure": {"cell": {"a": 8.333, "b": 8.949, "c": 10.654, "beta": 93.93}, "sites": [["Sr", "4e", 0.0058, 0.2105, 0.369], ["Sr", "4e", 0.463, 0.7357, 0.1524], ["Ga", "4e", 0.1772, 0.0545, 0.1405], ["Ga", "4e", 0.2211, 0.5648, 0.37], ["Ga", "4e", 0.2939, 0.1087, 0.6213], ["Ga", "4e", 0.3038, 0.5946, 0.8906], ["O", "4e", 0.0225, 0.0133, 0.8191], ["O", "4e", 0.1501, 0.2432, 0.077], ["O", "4e", 0.2157, 0.564, 0.0423], ["O", "4e", 0.2246, 0.7503, 0.2923], ["O", "4e", 0.2596, 0.5877, 0.5399], ["O", "4e", 0.2825, 0.0802, 0.2989], ["O", "4e", 0.3553, 0.0565, 0.7858], ["O", "4e", 0.4902, 0.1626, 0.5664]], "relaxed_in": "r²SCAN+rVV10", "starting_structure": "a calculated one from the Materials Project"}, "notes_on_the_results": {"notes": ["Electronic permittivity ε∞, with the ions held: 3.20 along b, and from 3.11 to 3.25 in the plane of a and c, with a mean of 3.19. Well below the gap and above the vibrations, the mean gives a refractive index of 1.785, and the birefringence is 0.039.", "Born charges in e, as means over directions, with their range over an element's sites: Sr +2.48 to +2.49, Ga +2.66 to +2.69, O −1.98 to −1.93.", "Static permittivity, with the ions free and the cell held: 10.0 along b, and from 8.33 to 10.6 in the plane of a and c, with a mean of 9.64. Of the 6.45 that the ions add to the mean, 0.39 comes from the vibration at 168 cm⁻¹ (kinetic energy 54% Sr, 25% Ga and 21% O). The lowest vibration that adds 0.1 or more is at 67 cm⁻¹ (57% Sr, 25% O and 18% Ga), and adds 0.23. The polar vibrations' mean frequency, weighted by what each adds and taken over inverse squares, is 147 cm⁻¹. That leaves out those under 67 cm⁻¹, which together add only 0.08.", "Optical vibrations at Γ, without the longitudinal shift, run from 53 to 773 cm⁻¹, and number 165. The lowest one's kinetic energy is 40% Sr, 32% Ga and 28% O, and the highest one's 94% O. With the field that a long polar wave brings, the highest frequency in any direction is 785 cm⁻¹."]}, "run_times": {"this_calculation": ["Our DFT code, r²SCAN+rVV10 finite-difference Γ-point phonons with their ground state (56 atoms, 12 k-points): 14 min on 16 vCPUs (AMD EPYC).", "Our DFT code, r²SCAN DFPT permittivity and Born charges with their ground state (56 atoms, 12 k-points, 12-point k-mesh for the density and further k-points of its own for the field's response): 1.7 min on 16 vCPUs (AMD EPYC).", "Together these used 4.1 vCPU-hours."]}}